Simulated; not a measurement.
{"formula": "NaBe2(BO3)F2", "space_group": "C2", "property": "electric field gradients and quadrupole couplings", "method": {"name": "r²SCAN", "program": "dft", "known_error": "In our tests on 74 crystals, 83 quadrupole couplings of various elements lay typically 10% from the measured ones, and within 25% four times in five, though small ones can be far off."}, "notes": ["The gradients are for atoms at rest. Vzz is the tensor's principal value of largest size. A coupling is the size of eQVzz/h, for the isotope's tabulated quadrupole moment Q (Stone, IAEA, INDC(NDS)-0833, 2021). A site's number counts its element's sites in the structure's order.", "The remaining notes are on the crystal's structure and ground state.", "The gap in r²SCAN is typically 20 to 30% too narrow, by our tests."], "caution": "Some of these results are doubtful; see the notes after them.", "values": {"sites": {"Na1": {"Vzz_1e21_V_per_m2": 2.06, "asymmetry": 0.0, "isotope": "23Na", "quadrupole_coupling_size_MHz": 5.19, "highest_NQR_line_MHz": 2.6}, "Na2": {"Vzz_1e21_V_per_m2": -1.53, "asymmetry": 0.71, "isotope": "23Na", "quadrupole_coupling_size_MHz": 3.84, "highest_NQR_line_MHz": 2.07}, "Na3": {"Vzz_1e21_V_per_m2": 1.75, "asymmetry": 0.13, "isotope": "23Na", "quadrupole_coupling_size_MHz": 4.39, "highest_NQR_line_MHz": 2.2}, "Na4": {"Vzz_1e21_V_per_m2": 1.1, "asymmetry": 1.0, "isotope": "23Na", "quadrupole_coupling_size_MHz": 2.77, "highest_NQR_line_MHz": 1.6}, "Be1": {"Vzz_1e21_V_per_m2": -0.171, "asymmetry": 0.65, "isotope": "9Be", "quadrupole_coupling_size_MHz": 0.219, "highest_NQR_line_MHz": 0.117}, "Be2": {"Vzz_1e21_V_per_m2": -0.167, "asymmetry": 0.58, "isotope": "9Be", "quadrupole_coupling_size_MHz": 0.214, "highest_NQR_line_MHz": 0.113}, "Be3": {"Vzz_1e21_V_per_m2": -0.159, "asymmetry": 0.25, "isotope": "9Be", "quadrupole_coupling_size_MHz": 0.204, "highest_NQR_line_MHz": 0.103}, "Be4": {"Vzz_1e21_V_per_m2": -0.153, "asymmetry": 0.13, "isotope": "9Be", "quadrupole_coupling_size_MHz": 0.196, "highest_NQR_line_MHz": 0.098}, "B1": {"Vzz_1e21_V_per_m2": 2.68, "asymmetry": 0.03, "Vzz_axis": "at 89° to its shortest bond (to O)", "isotope": "11B", "quadrupole_coupling_size_MHz": 2.64, "highest_NQR_line_MHz": 1.32}, "B2": {"Vzz_1e21_V_per_m2": 2.67, "asymmetry": 0.02, "Vzz_axis": "at 89° to its shortest bond (to O)", "isotope": "11B", "quadrupole_coupling_size_MHz": 2.62, "highest_NQR_line_MHz": 1.31}, "O1": {"Vzz_1e21_V_per_m2": 5.87, "asymmetry": 0.29, "isotope": "17O", "quadrupole_coupling_size_MHz": 3.63, "highest_NQR_line_MHz": 1.07}, "O2": {"Vzz_1e21_V_per_m2": 5.85, "asymmetry": 0.94, "isotope": "17O", "quadrupole_coupling_size_MHz": 3.62, "highest_NQR_line_MHz": 0.966}, "O3": {"Vzz_1e21_V_per_m2": 5.8, "asymmetry": 0.79, "isotope": "17O", "quadrupole_coupling_size_MHz": 3.59, "highest_NQR_line_MHz": 0.983}, "O4": {"Vzz_1e21_V_per_m2": 6.02, "asymmetry": 0.78, "isotope": "17O", "quadrupole_coupling_size_MHz": 3.73, "highest_NQR_line_MHz": 1.02}, "O5": {"Vzz_1e21_V_per_m2": 6.27, "asymmetry": 0.56, "isotope": "17O", "quadrupole_coupling_size_MHz": 3.88, "highest_NQR_line_MHz": 1.1}, "O6": {"Vzz_1e21_V_per_m2": 5.94, "asymmetry": 0.26, "isotope": "17O", "quadrupole_coupling_size_MHz": 3.67, "highest_NQR_line_MHz": 1.09}, "F1": {"Vzz_1e21_V_per_m2": 5.27, "asymmetry": 0.38}, "F2": {"Vzz_1e21_V_per_m2": 5.29, "asymmetry": 0.46}, "F3": {"Vzz_1e21_V_per_m2": 5.08, "asymmetry": 0.17}, "F4": {"Vzz_1e21_V_per_m2": 5.12, "asymmetry": 0.14}}}, "structure": {"cell": {"a": 12.523, "b": 8.674, "c": 7.582, "beta": 113.76}, "sites": [["Na", "2a", 0, 0, 0], ["Na", "2a", 0, 0.3972, 0], ["Na", "2b", 0, 0.263, 0.5], ["Na", "2b", 0, 0.8555, 0.5], ["Be", "4c", 0.1805, 0.4866, 0.7985], ["Be", "4c", 0.188, 0.7652, 0.3004], ["Be", "4c", 0.2163, 0.0172, 0.8048], ["Be", "4c", 0.2237, 0.2348, 0.3047], ["B", "4c", 0.2104, 0.7539, 0.9749], ["B", "4c", 0.2258, 0.4958, 0.4844], ["O", "4c", 0.1993, 0.6751, 0.8118], ["O", "4c", 0.2048, 0.6739, 0.1268], ["O", "4c", 0.2205, 0.4139, 0.6354], ["O", "4c", 0.2244, 0.6529, 0.4859], ["O", "4c", 0.2328, 0.9099, 0.991], ["O", "4c", 0.2381, 0.4198, 0.3351], ["F", "4c", 0.0543, 0.4416, 0.7532], ["F", "4c", 0.0642, 0.8259, 0.247], ["F", "4c", 0.0888, 0.0594, 0.6938], ["F", "4c", 0.0963, 0.196, 0.1872]], "relaxed_in": "r²SCAN", "starting_structure": "a measured one from the Crystallography Open Database"}, "ground_state": {"method": "r²SCAN", "program": "dft", "energy_above_hull_meV_per_atom": 6, "magnetic_order": "none"}, "notes_on_the_results": {"notes": ["By Löwdin's projections, B1's p orbital along the axis of Vzz holds 0.49 electrons, and the two across it 0.62 each on average; B2's p orbital along the axis of Vzz holds 0.49 electrons, and the two across it 0.62 each on average. These counts move charge from anions to cations, so they compare only between sites with like neighbours, and to about 0.03 electron. In our tests an imbalance of under 0.2 electron followed the gradient poorly.", "Where the asymmetry is near 1, Vzz's sign and axis say little."]}, "run_times": {"this_property": ["r²SCAN single point with electric field gradients (36 atoms, 120 k-points): 17 s on 16 vCPUs (AMD EPYC).", "r²SCAN single point (36 atoms, 120 k-points): 31 s on 16 vCPUs (AMD EPYC).", "Together these used 13 vCPU-minutes."]}}